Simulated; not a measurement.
{"step": "HfH(NH2)F* → HfHF* + NH2*", "face": "HfN(100)", "about": "Part of a network of reactions for the thermal atomic layer deposition of HfN on itself. The slab was cut from the crystal at rev-vdW-DF2's lattice (a = 4.529 Å), and is 6.9 Å thick, with its lowest 50% of atoms held and Hf and N outermost. In rev-vdW-DF2 it had the lowest surface energy of 6 endings with the film's own formula, of 6 low-index faces that aren't polar, each in its smallest cell. In rev-vdW-DF2's tests of this slab with Cl, CO and an adatom, a finer k-mesh than the energies' moved an energy of adsorption by up to 0.02 eV (1.1%), a wider cell (where the site was the same) by 0.01 eV (0.6%), and more held layers by 0.07 eV (3.0%), where the percentages are of those energies' mean size. Its low work function can bring the program's warning of density in the vacuum, but 7.5 Å more vacuum moved the energies of NH₃, NH₂ and Br by at most 0.001 eV (0.1% of their binding). Vibrations are taken on a rigid slab, so by the reduced mass the stretch of a bond to one of its N, other than H's, can be a quarter or more too low.", "method": "Plane-wave PAW DFT in our DFT code. rev-vdW-DF2 made the structures and vibrations, from starts that learned potentials proposed, and r²SCAN+rVV10, optB88-vdW and RPBE are single points on those structures. optB88-vdW is close kin to rev-vdW-DF2, so their agreement shows little, and RPBE has no dispersion, so it binds large fragments too weakly. A star marks what is adsorbed. Each fragment is alone in its cell on a clean face, where a film that grows is crowded and rough. Energies are electronic, with no zero-point energy unless they say so. The slab is Hf40N40, with its lowest 40 atoms held, in a cell of 1.03 nm² by 25 Å, with a dipole correction. Its k-mesh is 2×2 shifted for structures and 3×3 for energies, which are extrapolated from a Gaussian smearing of 0.2 eV. Each energy had a search for lower electronic states. rev-vdW-DF2's also tested for a magnet, and the other methods have spin only where it found one. Wavenumbers are with the slab held still, so by the reduced mass the stretch of a bond to one of its atoms is too low, by up to about half where that atom is much the lighter. Reactants and products are each at their lowest found, and apart, from runs that aren't among those timed here. Atoms count as bonded within 1.22 times the sum of their covalent radii plus 0.1 Å, and hollows of different stacking aren't told apart.", "search": "The learned potential PET-MAD began 18 scans and 40 guesses with the bonds half made, and refined the lowest, which it also tried at 24 other places. Another learned potential climbed from 32 copies of the lowest tops. DFT tried 4 of the lowest paths, and a lower one may exist. Moves between sites and conformers are taken to be faster than the step. One calculator jumped between all these structures, which is the likely cause of any warning on its trajectory's energy.", "known_errors": ["Against 15 barriers of small molecules on Ru, Rh, Ir and NiAl, derived from measurements (three are those of functionals that match molecular beams, one of them RPBE), the mean absolute error was 0.41 eV (46% of the mean size) in rev-vdW-DF2, 0.50 (55%) in r²SCAN+rVV10, 0.35 (39%) in optB88-vdW and 0.16 (18%) in RPBE. On average rev-vdW-DF2 put the 7 from the gas 0.56 eV (77%) too low, the 5 splittings on the surface 0.29 eV (31%) too low and the 3 recombinations 0.28 eV (22%) too high. In rev-vdW-DF2, 29 differences between them of over 0.2 eV (0.87 on average) were 58% off, and 86% had the right sign. So rev-vdW-DF2 missed our pass mark (0.2 eV and 25%, with differences under 50% off and 85% right in sign). RPBE met it. Trends between faces are barely tested. No measured case had a halogen, a precursor or a large ligand, or was on Mo or a silicide.", "In all 26 whole reactions that were checked against tabulated enthalpies (of metal halides, carbonyls and RuO₄), all four methods put the way from the gaseous precursor to the film too far uphill, by a mean 1.6 to 1.9 eV a molecule (47% to 57% of the mean size). Their spread doesn't show this error, and how it's shared among the steps is unknown.", "A random 162 steps were searched again on PET-MAD alone, about three times as hard and from another seed. In rev-vdW-DF2 its top was over 0.1 eV lower (about 14% of a typical barrier) in 24, and that much higher in 11. Only 10 of the lower ones were converged saddles that lead to the products, and those were at most 0.5 eV lower.", "As a test of the program alone, VASP made r²SCAN+rVV10 single points on the same structures for 1099 steps of smaller fragments without spin. Its barriers differed from our DFT code's by a mean 0.004 eV (0.6% of their mean size), and by at most 0.03."], "outcome": "The top is a saddle that was converged on DFT's forces, with a negative curvature along its mode. DFT relaxations from its two sides gave the structures before and after it. Those could stop at 0.05 eV/Å, so either may be a shelf and no true minimum.", "top_above_the_reactants_eV": {"rev-vdW-DF2": 1.21, "r²SCAN+rVV10": 1.29, "optB88-vdW": 1.17, "RPBE": 1.18, "range": "0.12 eV, 10% of their mean size (0.12 eV without RPBE)"}, "reaction_energy_eV": {"rev-vdW-DF2": 0.79, "r²SCAN+rVV10": 0.79, "optB88-vdW": 0.74, "RPBE": 0.78, "range": "0.05 eV, 6% of their mean size (0.05 eV without RPBE)", "signs": "agree"}, "rates": {"about": "By transition-state theory, at kT/h over the highest in free energy of the top and the two sides, with no tunnelling, diffusion or count of equivalent paths. Where two fragments meet, a constant is per site, and is to be multiplied by both coverages. The adsorbate's atoms vibrate harmonically on a rigid slab, with imaginary modes and those under 50 cm⁻¹ raised to that, which understates the entropy of what is loosely bound.", "°C": [200, 300, 400], "forward": {"rev-vdW-DF2_zero_point_change_to_the_top_eV": -0.02, "rev-vdW-DF2_prefactor_over_the_top_at_300_°C_per_s": "8.4e+12", "log10_rate_constant_per_s": {"rev-vdW-DF2": [0.2, 2.5, 4.0], "r²SCAN+rVV10": [-0.6, 1.8, 3.5], "optB88-vdW": [0.7, 2.8, 4.4], "RPBE": [0.6, 2.8, 4.3], "range": [1.3, 1.0, 0.9], "range_without_RPBE": [1.3, 1.0, 0.9]}}, "backward": {"rev-vdW-DF2_zero_point_change_to_the_top_eV": -0.04, "rev-vdW-DF2_prefactor_over_the_top_at_300_°C_per_s": "9.2e+12", "log10_rate_constant_per_s": {"rev-vdW-DF2": [8.8, 9.6, 10.1], "r²SCAN+rVV10": [8.0, 8.9, 9.6], "optB88-vdW": [8.7, 9.5, 10.0], "RPBE": [9.1, 9.8, 10.3], "range": [1.1, 0.9, 0.7], "range_without_RPBE": [0.8, 0.7, 0.5]}}}, "in_rev-vdW-DF2": {"apart": {"HfH(NH2)F*": "Hf to 4 Hf and 1 N; F to 1 Hf; H to 1 Hf; N to 1 Hf", "HfHF*": "Hf to 4 Hf and 1 N; F to 1 Hf; H to 1 Hf", "NH2*": "N to 2 Hf"}, "along_the_path": {"before": {"eV_against_the_top_on_the_structures_mesh": -0.9, "parting_Hf1–N4_Å": 2.2, "bonded": "Hf to 4 Hf and 1 N; F to 1 Hf; H to 1 Hf; N to 1 Hf"}, "top": {"eV_against_the_top_on_the_structures_mesh": 0.0, "parting_Hf1–N4_Å": 3.17, "bonded": "Hf to 4 Hf and 1 N; F to 1 Hf; H to 1 Hf; N to 1 Hf"}, "after": {"eV_against_the_top_on_the_structures_mesh": -0.38, "parting_Hf1–N4_Å": 3.88, "bonded": "Hf to 4 Hf and 1 N; F to 1 Hf; H to 1 Hf; N to 2 Hf"}}, "at_the_top": {"bonds_to_the_slab_Å": {"Hf1–N(s)": [2.05], "Hf1–Hf(s)": [2.99, 3.08, 3.14, 3.19], "F2–Hf(s)": [2.26], "H3–Hf(s)": [2.05], "N4–Hf(s)": [2.19]}, "own_bonds_Å": {"Hf1–F2": 2.06, "Hf1–H3": 2.02, "N4–H5": 1.02, "N4–H6": 1.02}, "bader_charge_e": -0.88, "bader_charges_e": {"Hf1": 1.2, "F2": -0.79, "H3": -0.65, "N4": -1.28, "H5": 0.33, "H6": 0.32}, "work_function_eV": {"clean": 2.87, "with_it": 3.07}, "d_band_centre_of_the_bonded_atoms_when_clean_eV": 1.44, "largest_move_of_a_slab_atom_Å": 0.21, "wavenumbers_cm-1": "189i 61 85 130 159 174 242 420 432 489 512 561 612 1058 1278 1484 3356 3451", "structure_Å": "Hf1 0.00 0.00 2.03; F2 1.79 -1.01 2.21; H3 -1.89 0.69 1.98; N4 -2.10 -2.37 2.03; H5 -2.59 -1.60 2.50; H6 -1.88 -3.09 2.72; Hf(s) 0.95 1.97 -0.01; Hf(s) 1.98 -1.15 -0.04; Hf(s) -2.17 0.93 -0.04; Hf(s) -1.18 -2.20 0.05; N(s) -0.12 -0.14 -0.02"}}, "run_times": ["a search for a fragment's poses with the learned potential PET-MAD (86 atoms): 389 s on 16 vCPUs (AMD EPYC).", "a search for a step's saddles with the learned potential PET-MAD (86 atoms): 715 s on 16 vCPUs (AMD EPYC).", "rev-vdW-DF2 search for a saddle and its ends in our DFT code, with the learned potential PET-MAD choosing the steps, 2 runs (86 atoms): 918 to 1,595 s each on 16 vCPUs (AMD EPYC, Intel Xeon).", "rev-vdW-DF2 relaxation of a slab in our DFT code (80 atoms): 41 s on 16 vCPUs (AMD EPYC).", "rev-vdW-DF2 single point on a slab in our DFT code, with a search for lower electronic states, 3 runs (80 to 86 atoms): 50 to 641 s each on 16 vCPUs (AMD EPYC, Intel Xeon).", "r²SCAN+rVV10 single point on a slab in our DFT code, with a search for lower electronic states, 2 runs (80 to 86 atoms): 185 to 355 s each on 16 vCPUs (AMD EPYC).", "optB88-vdW single point on a slab in our DFT code, with a search for lower electronic states, 2 runs (80 to 86 atoms): 68 to 75 s each on 16 vCPUs (AMD EPYC).", "RPBE single point on a slab in our DFT code, with a search for lower electronic states, 2 runs (80 to 86 atoms): 60 to 218 s each on 16 vCPUs (AMD EPYC, Intel Xeon).", "searches for saddles and their ends with a learned potential, and not DFT (86 atoms): 21 s on one shared H100.", "rev-vdW-DF2 force constants of an adsorbate by finite differences in our DFT code (86 atoms): 2,521 s on 16 vCPUs (Intel Xeon)."]}